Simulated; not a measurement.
{"formula": "VMo2Ge", "space_group": "P4_2/mmc", "property": "plasma frequency and Fermi velocity", "method": {"name": "r²SCAN", "program": "The DFT code and BoltzTraP2 26.3.1", "known_error": "In our tests on 28 metals, its plasma frequencies missed the measured ones by 13% in the median and were mostly too high, most of all in the magnets Fe and FeSn, at 1.7 and 2.6 times the measured."}, "notes": ["BoltzTraP2 interpolated the bands from 100 irreducible k-points. The sums over the Fermi surface are at 300 K, without spin–orbit coupling. The plasma frequency is Drude's, unscreened. All electrons are taken to have one mean free path λ, which isn't calculated. Correlations that make electrons heavier are left out.", "These are the figures of the magnetic order that is given, and can change much with that order."], "caution": "The crystal's structure or ground state is in some doubt; see the notes after the results.", "structure": {"cell": {"a": 4.91, "c": 4.806}, "sites": [["V", "2e", 0, 0, 0.25], ["Mo", "4k", 0.2489, 0.5, 0.5], ["Ge", "2c", 0, 0.5, 0]], "relaxed_in": "r²SCAN", "starting_structure": "a calculated one from the Open Quantum Materials Database"}, "values": {"plasma_frequency_eV": 3.86, "rms_fermi_velocity_1e5_m_per_s": 4.09, "resistivity_times_mean_free_path_1e-16_ohm_m2": 14.8, "lowest_plasma_frequency_eV": 3.71, "highest_plasma_frequency_eV": 4.14, "resistivity_times_mean_free_path_along_best_axis_1e-16_ohm_m2": 12.0, "resistivity_times_mean_free_path_along_worst_axis_1e-16_ohm_m2": 16.6}, "ground_state": {"method": "r²SCAN", "program": "dft", "energy_above_hull_meV_per_atom": 25, "magnetic_order": "antiferromagnetic", "kind_of_order_is_decided_in_this_method": false}, "notes_on_the_results": {"notes": ["The plasma frequency is 3.71 eV in the ab plane and 4.14 along c, with a root mean square of 3.86. On their own k-mesh, these sums have 0.49 states per eV and atom at the Fermi level.", "The resistivity times λ is 16.6 × 10⁻¹⁶ Ω m² in the ab plane and 12.0 along c, with a harmonic mean of 14.8.", "The remaining notes are on the crystal's structure and ground state.", "The magnetic order is undecided, since the lowest states are too close to rank with confidence. Only some starts reach its moments, and DFT often gives such a metal moments that the real one lacks, so this one's may not be real."]}, "run_times": {"this_property": ["r²SCAN single point with band energies, 3 runs (16 atoms, 350 k-points, spin-polarised): from 32 s (bands at 42 k-points) to 60 s (bands at 320 k-points) on 16 vCPUs (AMD EPYC), summing to 2.2 min.", "BoltzTraP2, band interpolation and Boltzmann transport, 2 runs (16 atoms): 5 s (24 bands, 42 irreducible k-points) and 9 s (26 bands, 100 irreducible k-points) on 4 vCPUs (AMD EPYC).", "Together these used 36 vCPU-minutes."]}}